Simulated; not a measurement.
{"formula": "Hg2As2O7", "space_group": "P-1", "property": "relaxed structure and formation energy", "method": {"name": "r²SCAN", "program": "dft", "known_error": "On oxides and halides in our tests, it missed measured formation enthalpies by 0.07 eV per atom and volumes by 1% on average. Its competing phases and elements may have used any of our builds. Put on one zero, their energies agreed within 0.13 meV per atom in nine of ten, but about one magnetic run in fifty ended in another state."}, "notes": ["A learned potential took the relaxation's first steps, and DFT finished it. No distortion of lower symmetry was looked for, except any that an order of spins or orbitals brings, so the crystal may be unstable against one.", "The values with spin–orbit coupling rest on a further run, with no atom moved. All the others leave it out.", "The hull is built from a list of measured and predicted phases of these elements, in the same method. Most of those were relaxed by a learned potential and then loosely by DFT, which in a few left the potential's cell as it was.", "A label such as Hg1 counts that element's sites, in the structure's order.", "The gap in r²SCAN is typically 20 to 30% too narrow, by our tests."], "values": {"formation_energy_eV_per_atom": -0.998, "energy_above_hull_meV_per_atom": 27, "cohesive_energy_eV_per_atom": 3.41, "band_gap_eV": 1.21, "gap_is_direct": false, "least_direct_gap_eV": 1.66, "density_g_per_cm3": 7.02, "volume_Å3_per_atom": 14.27, "magnetic_order": "none", "formation_energy_with_spin_orbit_eV_per_atom": -0.989, "band_gap_with_spin_orbit_eV": 1.16, "least_direct_gap_with_spin_orbit_eV": 1.61, "dimensions_of_bonding": 3, "is_polar": false, "nearest_neighbours_Å": {"As–O": 1.65, "Hg–O": 2.14}, "neighbours": {"Hg1": "6 O at 2.27 to 2.53 Å [HgO₆ octahedron, uneven bonds, angles 75 to 111°]", "Hg2": "5 O (2 at 2.14 to 2.16 and 3 at 2.51 to 2.63 Å, the nearest two 167° apart) [2 more O at 2.91 to 2.95 Å]", "As1 and As2": "4 O at 1.65 to 1.78 Å [AsO₄ tetrahedron, angles 100 to 118°]", "O1, O2 and O7": "1 As at 1.67 to 1.68 Å and 2 Hg at 2.27 to 2.63 Å", "O3": "1 As at 1.65 Å and 1 Hg at 2.33 Å (As–O–Hg 129°)", "O4 and O5": "1 As at 1.68 to 1.72 Å and 2 Hg (1 at 2.14 to 2.16 and 1 at 2.50 to 2.51 Å)", "O6": "2 As at 1.75 and 1.78 Å (127° apart)"}, "shortest_distances_of_other_pairs_Å": {"Hg–Hg": 3.69}, "lowest_mixture_of_other_formulas": [{"formula": "Hg3(AsO4)2", "space_group": "P2_1/c", "share_of_atoms": 0.591, "formation_energy_eV_per_atom": -0.946, "structure_is_from": "the Materials Project"}, {"formula": "HgAs2O6", "space_group": "P-31m", "share_of_atoms": 0.409, "formation_energy_eV_per_atom": -1.137, "structure_is_from": "the Materials Project"}], "energy_above_that_mixture_meV_per_atom": 27}, "structure": {"cell": {"a": 7.06, "b": 6.897, "c": 7.18, "alpha": 80.51, "beta": 66.24, "gamma": 80.71}, "sites": [["Hg", "2i", 0.1154, 0.162, 0.2515], ["Hg", "2i", 0.2862, 0.3452, 0.6486], ["As", "2i", 0.2251, 0.6529, 0.2522], ["As", "2i", 0.3626, 0.8774, 0.8042], ["O", "2i", 0.0562, 0.8403, 0.3636], ["O", "2i", 0.0856, 0.4975, 0.2174], ["O", "2i", 0.2158, 0.7474, 0.753], ["O", "2i", 0.2419, 0.1029, 0.8847], ["O", "2i", 0.3849, 0.5435, 0.3696], ["O", "2i", 0.4084, 0.7505, 0.0219], ["O", "2i", 0.3927, 0.1057, 0.3641]], "relaxed_in": "r²SCAN", "before_relaxation": {"source": "a guess, made by putting other elements into another crystal's structure, and relaxing or resizing it with learned potentials", "space_group": "P-1", "cell": {"a": 6.975, "b": 7.088, "c": 7.285, "alpha": 78.25, "beta": 67.09, "gamma": 80.2}, "sites": [["Hg", "2i", 0.1153, 0.1665, 0.249], ["Hg", "2i", 0.2994, 0.3257, 0.6405], ["As", "2i", 0.2088, 0.6541, 0.2719], ["As", "2i", 0.3534, 0.8747, 0.8238], ["O", "2i", 0.05, 0.8421, 0.3713], ["O", "2i", 0.0665, 0.5014, 0.2458], ["O", "2i", 0.2061, 0.7532, 0.7677], ["O", "2i", 0.2397, 0.0987, 0.8886], ["O", "2i", 0.3774, 0.5464, 0.3862], ["O", "2i", 0.3964, 0.745, 0.0408], ["O", "2i", 0.4007, 0.1122, 0.3415]]}}, "notes_on_the_results": {"notes": ["Through its 6 O, Hg1 shares an edge with 1 Hg, and corners with 3 Hg (Hg–O–Hg 105 to 121°) and 6 As. Through its 5 O, Hg2 shares an edge with 1 Hg, and corners with 3 Hg (Hg–O–Hg 105 to 121°) and 5 As. Through its 4 O, As1 shares corners with 6 Hg and 1 As (As–O–As 127°). Through its 4 O, As2 shares corners with 5 Hg and 1 As (As–O–As 127°).", "The formation energy is relative to solid Hg, black As (not its usual form) and O₂ molecules.", "Another structure of this formula, one built by analogy in space group C2/m, lies 14 meV per atom above the crystal.", "No moments survive from a start with parallel spins.", "The band gap is indirect, from the zone-boundary point k = (0.5, 0.5, 0) to Γ. The least direct gap lies at Γ. Here k is in the reciprocal axes of the conventional cell."]}, "run_times": {"relaxation_and_ground_state": ["The learned potential PET-MAD, first guess at the structure, which DFT may not use (22 atoms): 16 s on 4 vCPUs (AMD EPYC).", "r²SCAN single point, 2 runs (22 atoms): 14 s (140 k-points) and 17 s (36 k-points, spin-polarised) on 16 vCPUs (Intel Xeon).", "r²SCAN single point (22 atoms, 3×3×3 k-mesh): 26 s on 4 vCPUs (Intel Xeon).", "r²SCAN relaxation (22 atoms, 36 k-points, 7 steps): 16 s on 16 vCPUs (Intel Xeon).", "r²SCAN single point with band energies, 2 runs (22 atoms, 36 k-points): 11 s (bands at 22 k-points) and 23 s (bands at 125 k-points) on 16 vCPUs (Intel Xeon).", "r²SCAN+SOC single point with band energies (22 atoms, 3×3×3 k-mesh, bands at 13 k-points): 24 s on 16 vCPUs (Intel Xeon).", "Together these used 31 vCPU-minutes."]}}